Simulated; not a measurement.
{"material": "amorphous SiO₂/largely crystalline HfO₂ with an oxide layer of 50% Ca and 50% Dy", "family": "dipole layers between amorphous silica and largely crystalline hafnia", "design": {"dopant": "Ca", "codopant": "Dy", "share": 50}, "added_cations_1e14_per_cm2": {"Ca": 3.63, "Dy": 3.63}, "method": "Learned potentials made this structure. NEP89 quenched the two films, and PET-MAD relaxed them, and then, with every mass set to 25 u, melted the middle of the stack at 5000 K, held it at 3200 K for 4.5 ps, cooled it to 1400 K in 9 ps and then to 100 K, and relaxed it. r²SCAN in our DFT code at 500 eV (PAW, Γ point, dipole correction) then relaxed it for up to 12 steps, towards 0.12 eV/Å. Atoms tagged 0 stayed where the potentials put them, and those tagged 2 moved as one body. The undoped stacks' and crystalline oxides' values were calculated beforehand in our DFT code, with the same PAW files. A threshold shift is the vacuum step of a blank, which is the same stack with a layer of HfO₂, less this stack's. The learned potential is poor for open 4f shells, so it melted Y in place of Dy, and only the DFT relaxation tells the two apart. There Dy is trivalent, with its 4f electrons held in the core, so their levels are left out of the gap.", "check_against_measurements": "This method missed its check: for six elements, differences between mean shifts were 0.32 V off, where 0.25 was allowed and predicting no change gives 0.44. That supports a large change's direction, and not its size. The other quantities are unchecked. No measured shift was compared for Ca. Measured with Dy alone, in other stacks: about −0.25 V from a 1 nm cap, of which an unknown share reached the interface (Van Elshocht et al., Journal of Vacuum Science and Technology B 27, 209, 2009).", "limits": "There is no silicon channel, gate metal or fixed charge, and the layer was put at the interface by hand. The potentials have no explicit long-range electrostatics. PET-MAD's energies favour large dipoles more than r²SCAN's do, so it probably exaggerates differences between layers. The slab's free faces can set its gap. The melt's height is fixed by an assumed volume for each oxide, which the added thickness mostly repeats.", "note": "This is one small glass. Its step scatters from glass to glass by 0.6 to 1.2 V, depending on the layer, so only the mean of many is a prediction. A state's shares are as our DFT code divides it among the atoms, and another division would give other shares.", "caution": "Some of these results are doubtful; see the notes after them.", "zero_of_the_shifts": "The blank only adds HfO₂ to HfO₂, which should shift nothing, yet its vacuum step lies 0.26 ± 0.05 V from that of the stack with no layer, for an unknown cause. So the zero of these shifts is unsure by about that much, and those from the blank were mostly more negative than the measured ones.", "threshold_shift_of_all_cells_V": {"mean": -0.68, "standard_error": 0.082, "cells": 128, "mean_from_the_stack_with_no_layer": -0.415}, "r2SCAN": {"vacuum_step_hafnia_less_silica_eV": -1.076, "slab_gap_eV": 4.369, "highest_filled_state_shares": {"O": 0.95, "Si": 0.0, "Hf": 0.05, "Dy": 0.0, "Ca": 0.0}, "lowest_empty_state_shares": {"O": 0.57, "Si": 0.08, "Hf": 0.03, "Dy": 0.09, "Ca": 0.23}, "threshold_shift_V": -0.868, "largest_force_left_eV_per_angstrom": 0.066, "dopants": {"Ca": {"effective_coordination_number": 4.15, "oxygen_bond_angstrom": 2.284, "share_of_its_oxygens_on_Si": 0.4, "share_of_its_oxygens_on_Hf": 0.6}, "Dy": {"effective_coordination_number": 5.27, "oxygen_bond_angstrom": 2.264, "share_of_its_oxygens_on_Si": 0.35, "share_of_its_oxygens_on_Hf": 0.59}}, "Si_O_Si_bridges": 45, "oxygens_on_one_Si": 6, "O_O_bonds": 0}, "structure_from_the_learned_potentials": {"cell_angstrom": [10.5, 10.5, 29.0], "elements": "O O O O O Si Si O Si Si Si Si O O O O O O Si O O O Si O Si Si O Si Si O O O O O O Si O O O O Si O O O O Si Si Si O O O Si Si Si O O O O O O O Si O O O Si O O Si Si O O Hf Hf O Hf Hf O Hf O O O O O Hf O O O O Hf O O Hf Hf Hf Hf Hf O Hf O O Hf Hf O O O O O O O O Hf O O Hf O Hf O O O O O Hf O O Hf O O O O O Hf O O O O Hf O Hf O O O Hf O Dy Ca Dy O Ca O O O O Dy O O O O O Dy Ca Ca", "tags": "111000101010110100111100010011000101110011101011010100111101110001110000212121122211121111122121111122212111222222222221211111122122211121121222111111111111111111", "positions_angstrom": [[7.585, 0.996, 11.056], [0.389, 8.737, 8.432], [8.99, 0.057, 16.004], [3.056, 2.138, 5.324], [9.836, 2.84, 7.617], [6.588, 8.017, 8.573], [9.263, 6.26, 12.317], [6.633, 6.939, 7.369], [2.002, 8.292, 8.862], [5.746, 5.693, 6.881], [5.431, 4.137, 12.755], [9.728, 3.36, 6.062], [9.35, 9.614, 10.49], [1.396, 2.978, 12.1], [7.892, 8.933, 8.419], [2.277, 0.667, 11.407], [4.562, 0.267, 6.491], [6.863, 2.815, 7.557], [6.393, 6.843, 11.548], [2.014, 5.086, 10.817], [6.156, 2.724, 12.359], [6.332, 7.33, 10.014], [1.737, 2.535, 6.158], [1.404, 1.349, 7.234], [3.181, 6.99, 6.737], [0.881, 6.002, 10.106], [0.522, 5.616, 8.566], [4.098, 9.515, 7.358], [8.854, 0.138, 11.681], [3.704, 9.656, 12.97], [2.936, 9.624, 8.509], [5.341, 8.984, 8.247], [10.031, 4.957, 6.187], [10.143, 1.109, 11.985], [1.696, 6.51, 6.336], [0.99, 1.641, 11.266], [1.55, 7.508, 10.218], [1.087, 7.577, 15.039], [3.284, 7.019, 8.371], [5.412, 4.876, 8.243], [3.682, 0.631, 12.243], [0.624, 1.806, 9.699], [6.033, 5.275, 11.747], [1.871, 3.975, 6.926], [3.847, 1.63, 13.455], [6.883, 3.196, 5.962], [1.323, 6.84, 13.633], [2.215, 4.356, 12.24], [3.531, 8.483, 6.235], [2.732, 7.269, 12.955], [0.426, 2.668, 5.202], [4.055, 8.129, 13.341], [5.512, 3.273, 8.357], [0.095, 1.511, 8.189], [9.982, 5.817, 10.915], [7.922, 7.124, 12.006], [3.784, 4.239, 12.611], [10.411, 7.325, 12.918], [6.562, 4.777, 5.832], [4.952, 0.646, 11.214], [8.496, 10.062, 13.152], [9.412, 9.44, 8.856], [9.449, 0.382, 8.091], [4.343, 6.039, 6.157], [8.344, 2.953, 5.354], [6.14, 1.737, 11.068], [5.729, 2.699, 9.837], [5.356, 7.649, 12.517], [0.892, 5.282, 7.027], [4.426, 1.811, 6.115], [4.299, 2.592, 7.538], [5.72, 2.302, 5.267], [7.409, 1.778, 23.368], [0.284, 2.696, 19.66], [2.156, 0.635, 23.788], [0.256, 8.251, 19.594], [3.908, 1.785, 23.368], [5.672, 9.552, 20.094], [9.075, 0.18, 18.093], [2.153, 5.888, 23.796], [0.405, 3.038, 21.789], [9.156, 8.328, 23.737], [4.491, 9.002, 17.813], [2.266, 2.477, 16.057], [3.96, 2.76, 19.648], [5.66, 0.634, 23.791], [7.367, 1.484, 17.943], [2.215, 9.963, 16.384], [2.13, 1.758, 19.493], [7.404, 2.77, 19.643], [4.063, 1.382, 17.875], [0.403, 5.563, 21.981], [3.904, 7.038, 23.365], [2.041, 1.118, 17.429], [9.156, 9.696, 22.259], [5.76, 5.473, 18.459], [7.463, 8.074, 19.663], [4.049, 4.139, 18.126], [9.199, 5.458, 18.416], [7.378, 4.235, 18.227], [9.154, 5.886, 23.798], [0.405, 1.781, 23.368], [5.657, 9.699, 22.263], [5.666, 1.661, 19.839], [5.656, 5.89, 23.795], [2.158, 9.077, 20.004], [9.097, 9.494, 20.085], [2.229, 4.221, 20.163], [7.408, 0.313, 21.97], [5.655, 3.076, 23.742], [9.157, 3.073, 23.751], [2.155, 9.702, 22.259], [2.152, 8.329, 23.731], [0.405, 8.289, 21.778], [7.406, 7.035, 23.368], [0.405, 0.316, 21.973], [9.155, 4.445, 22.276], [7.415, 3.036, 21.789], [5.652, 8.331, 23.737], [7.334, 9.352, 18.071], [3.906, 8.29, 21.779], [9.09, 1.608, 19.822], [2.142, 5.188, 18.362], [3.365, 6.777, 18.566], [9.137, 6.938, 19.901], [5.732, 0.288, 18.236], [2.303, 5.451, 16.359], [7.41, 8.285, 21.781], [3.905, 5.562, 21.982], [0.674, 6.596, 18.486], [3.909, 0.316, 21.975], [5.656, 4.45, 22.273], [2.158, 3.076, 23.743], [7.478, 6.747, 18.03], [9.18, 4.168, 20.096], [5.637, 4.177, 20.161], [0.404, 7.037, 23.365], [5.906, 10.489, 16.025], [4.054, 8.289, 19.681], [9.154, 0.63, 23.789], [0.408, 4.051, 18.142], [7.408, 5.562, 21.981], [2.153, 4.449, 22.272], [3.908, 3.038, 21.786], [6.206, 8.233, 16.397], [0.588, 4.058, 15.702], [9.586, 8.864, 14.851], [5.682, 6.968, 19.834], [3.89, 0.257, 15.149], [10.409, 9.142, 17.876], [0.123, 1.492, 17.873], [5.527, 5.984, 16.502], [1.448, 5.179, 13.49], [2.676, 7.833, 16.599], [8.912, 5.163, 13.415], [9.282, 5.186, 16.404], [7.855, 7.676, 15.112], [4.263, 8.146, 14.954], [5.824, 4.332, 14.299], [7.596, 5.526, 15.178], [7.436, 0.952, 14.802], [4.012, 4.109, 15.783]]}, "structure_after_r2SCAN": {"cell_angstrom": [10.5, 10.5, 29.0], "elements": "O O O O O Si Si O Si Si Si Si O O O O O O Si O O O Si O Si Si O Si Si O O O O O O Si O O O O Si O O O O Si Si Si O O O Si Si Si O O O O O O O Si O O O Si O O Si Si O O Hf Hf O Hf Hf O Hf O O O O O Hf O O O O Hf O O Hf Hf Hf Hf Hf O Hf O O Hf Hf O O O O O O O O Hf O O Hf O Hf O O O O O Hf O O Hf O O O O O Hf O O O O Hf O Hf O O O Hf O Dy Ca Dy O Ca O O O O Dy O O O O O Dy Ca Ca", "tags": "111000101010110100111100010011000101110011101011010100111101110001110000212121122211121111122121111122212111222222222221211111122122211121121222111111111111111111", "positions_angstrom": [[7.692, 1.006, 10.929], [0.402, 8.718, 8.387], [9.061, 0.127, 15.804], [3.056, 2.138, 5.324], [9.836, 2.84, 7.617], [6.588, 8.017, 8.573], [9.31, 6.164, 12.276], [6.633, 6.939, 7.369], [2.002, 8.284, 8.854], [5.746, 5.693, 6.881], [5.531, 4.065, 12.69], [9.728, 3.36, 6.062], [9.417, 9.581, 10.45], [1.5, 2.948, 12.038], [7.892, 8.933, 8.419], [2.345, 0.632, 11.22], [4.562, 0.267, 6.491], [6.863, 2.815, 7.557], [6.447, 6.761, 11.499], [2.13, 5.064, 10.74], [6.24, 2.638, 12.31], [6.318, 7.312, 9.994], [1.737, 2.535, 6.158], [1.404, 1.349, 7.234], [3.181, 6.99, 6.737], [0.938, 5.965, 10.094], [0.522, 5.616, 8.566], [4.098, 9.515, 7.358], [8.924, 0.133, 11.61], [3.786, 9.593, 12.744], [2.936, 9.624, 8.509], [5.341, 8.984, 8.247], [10.031, 4.957, 6.187], [10.239, 1.063, 11.949], [1.696, 6.51, 6.336], [1.063, 1.623, 11.209], [1.544, 7.498, 10.206], [1.143, 7.628, 14.902], [3.284, 7.019, 8.371], [5.412, 4.876, 8.243], [3.754, 0.571, 12.046], [0.625, 1.85, 9.674], [6.104, 5.185, 11.651], [1.871, 3.975, 6.926], [3.878, 1.584, 13.243], [6.883, 3.196, 5.962], [1.369, 6.833, 13.531], [2.312, 4.333, 12.17], [3.531, 8.483, 6.235], [2.776, 7.236, 12.837], [0.426, 2.668, 5.202], [4.097, 8.094, 13.222], [5.512, 3.273, 8.357], [0.095, 1.511, 8.189], [10.07, 5.678, 10.914], [7.987, 7.026, 11.9], [3.873, 4.22, 12.602], [10.438, 7.27, 12.831], [6.562, 4.777, 5.832], [5.059, 0.583, 11.06], [8.524, 10.057, 13.056], [9.428, 9.422, 8.823], [9.449, 0.382, 8.091], [4.343, 6.039, 6.157], [8.344, 2.953, 5.354], [6.226, 1.698, 10.986], [5.742, 2.724, 9.835], [5.431, 7.537, 12.507], [0.892, 5.282, 7.027], [4.426, 1.811, 6.115], [4.299, 2.592, 7.538], [5.72, 2.302, 5.267], [7.498, 1.798, 23.123], [0.362, 2.732, 19.424], [2.246, 0.654, 23.542], [0.347, 8.308, 19.354], [3.998, 1.805, 23.122], [5.767, 9.586, 19.853], [9.151, 0.234, 17.873], [2.243, 5.908, 23.55], [0.495, 3.058, 21.544], [9.246, 8.348, 23.491], [4.543, 9.054, 17.594], [2.334, 2.547, 15.839], [4.035, 2.778, 19.408], [5.75, 0.654, 23.545], [7.442, 1.539, 17.685], [2.246, 10.028, 16.153], [2.2, 1.782, 19.254], [7.481, 2.823, 19.381], [4.135, 1.416, 17.635], [0.493, 5.583, 21.735], [3.993, 7.058, 23.12], [2.108, 1.178, 17.185], [9.246, 9.716, 22.013], [5.82, 5.522, 18.242], [7.548, 8.119, 19.42], [4.13, 4.16, 17.889], [9.308, 5.514, 18.206], [7.461, 4.288, 17.93], [9.243, 5.906, 23.553], [0.495, 1.801, 23.123], [5.747, 9.719, 22.017], [5.753, 1.699, 19.595], [5.745, 5.91, 23.549], [2.251, 9.103, 19.748], [9.183, 9.54, 19.836], [2.324, 4.235, 19.923], [7.498, 0.333, 21.725], [5.745, 3.096, 23.497], [9.246, 3.093, 23.505], [2.245, 9.722, 22.014], [2.242, 8.349, 23.486], [0.495, 8.309, 21.533], [7.496, 7.055, 23.122], [0.495, 0.336, 21.727], [9.245, 4.465, 22.03], [7.505, 3.056, 21.544], [5.742, 8.35, 23.492], [7.409, 9.396, 17.828], [3.996, 8.31, 21.534], [9.159, 1.651, 19.582], [2.241, 5.218, 18.133], [3.503, 6.775, 18.371], [9.237, 6.992, 19.65], [5.806, 0.331, 18.0], [2.375, 5.516, 16.144], [7.5, 8.305, 21.535], [3.994, 5.582, 21.737], [0.824, 6.673, 18.267], [3.999, 0.336, 21.729], [5.746, 4.47, 22.027], [2.247, 3.096, 23.497], [7.543, 6.788, 17.786], [9.247, 4.204, 19.854], [5.739, 4.21, 19.906], [0.494, 7.057, 23.119], [5.98, 10.519, 15.812], [4.154, 8.317, 19.455], [9.244, 0.649, 23.543], [0.494, 4.111, 17.931], [7.497, 5.582, 21.736], [2.243, 4.469, 22.026], [3.997, 3.058, 21.54], [6.249, 8.268, 16.183], [0.659, 4.103, 15.492], [9.638, 8.877, 14.736], [5.788, 7.01, 19.618], [3.963, 0.256, 14.955], [10.482, 9.174, 17.618], [0.191, 1.554, 17.629], [5.573, 6.034, 16.284], [1.503, 5.169, 13.382], [2.685, 7.904, 16.476], [8.948, 5.081, 13.378], [9.446, 5.306, 16.219], [7.916, 7.674, 14.95], [4.268, 8.2, 14.832], [5.964, 4.242, 14.222], [7.645, 5.536, 15.159], [7.501, 1.054, 14.663], [4.073, 4.175, 15.57]]}, "notes_on_the_results": {"known_limit": "Where our DFT code holds a lanthanide's 4f shell in the core, it uses pslibrary's PAW files with an added f projector. That projector was set by agreement with VASP, so a repeat in VASP isn't wholly independent. "}, "run_times": ["melt and quench of 2 cells with the learned potential PET-MAD, 64 runs (162 atoms): 2,986 to 5,353 s each on 4 vCPUs (AMD EPYC, Intel Xeon).", "r²SCAN relaxation in our DFT code, 128 runs (162 atoms): 137 to 1,012 s each on 16 vCPUs (AMD EPYC, Intel Xeon).", "HSE06 single point in our DFT code, 4 runs (162 atoms): 480 to 729 s each on 16 vCPUs (AMD EPYC)."]}